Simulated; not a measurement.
{"material": "amorphous Mg₂Y₂O₅ on 4H-SiC", "family": "amorphous insulators on GaN and silicon carbide", "design": {"channel": "4H-SiC", "host": "Y", "guest": "Mg", "share": 0.5, "nitrogen": 0}, "what": "one periodic stack of amorphous Mg₂Y₂O₅ and 4H-SiC(0001), with two interfaces", "formula": "Mg22Y22C120H24O67Si120", "method": "Quenched from the melt with the learned potential PET-MAD, and partly relaxed in r²SCAN with the channel's inner planes held. The barriers use this stack's line-up, HSE06 edges for the channel, and dielectric-dependent PBE0 edges for the vibrating glass. The channel is two mirrored halves, whose backs are capped with hydrogen and face each other across a gap.", "check_against_measurements": {"summary": "Barriers for holes were compared with 18 photoemission values from three groups, mostly of simple oxides on GaN. A change of insulator within one group's values was 0.63 eV off, against 1.03 eV for predicting no change, but among the metal oxides alone it was hardly better than predicting no change. Barriers for electrons failed the same check (1.6 eV off, no better than no change), and oxynitrides, the interface's own dipole and the other properties are unchecked.", "properties": {"barrier for holes": {"bar": "missed, with an error in a change of 0.63 eV, where 0.5 was allowed and predicting no change gives 1.03", "least_change_taken_as_resolved": "0.65 eV"}}, "failed": {"barrier for electrons": "an error in a change of 1.63 eV, against a bar of 0.50 and 1.60 for predicting no change"}}, "known_limit": "Against 12 measured cases on GaN and SiC, ten of this method's conduction edges were within about 0.8 eV, as often high as low. MgO's was about 3 eV too low, and that of an oxide of Al and Ti 1.5 eV too high. So a change in the barrier for electrons between insulators was no better than predicting none.", "caveats": ["By our own rule, a cell is partly crystallised if its cations' strongest Bragg peak is over half a perfect crystal's. Glassy ones have 0.15 to 0.4 of it, and some lie between.", "The hybrid's gaps of these glasses can miss those of real films by about 2 eV either way. Silica's is 9.9 eV against a measured 8.9 (Afanas'ev and Stesmans, 2000), and MgO's barriers on GaN are 2.3 eV for holes and 0.1 for electrons, against a measured 1.2 and 2.8 (Supardan and colleagues, 2019)."], "quench_ps": 13.8, "partly_crystallised": false, "strongest_bragg_peak_of_the_cations": 0.247, "barriers_ev": {"electrons": -0.341, "holes": 2.88}, "r2scan_gap_at_one_k_point_ev": 2.224, "largest_force_left_ev_angstrom": 0.093, "structure_from_learned_potential": {"lattice_angstrom": [[9.228, 5.328, 0.0], [-9.228, 5.328, 0.0], [0.0, 0.0, 44.406]], "sites_fractional": [["Si", 0.0063, 0.5067, 0.6173], ["Si", 0.1734, 0.8368, 0.6179], ["Si", 0.0054, 0.008, 0.6186], ["Si", 0.1692, 0.3408, 0.6177], ["Si", 0.3375, 0.6699, 0.6161], ["Si", 0.3404, 0.1685, 0.6173], ["Si", 0.5004, 0.4995, 0.6187], ["Si", 0.6722, 0.8389, 0.6188], ["Si", 0.503, 0.0062, 0.6154], ["Si", 0.673, 0.3389, 0.6155], ["Si", 0.8398, 0.6716, 0.6174], ["Si", 0.8363, 0.1715, 0.619], ["C", 0.1712, 0.6705, 0.6027], ["C", 0.3356, 0.0026, 0.6023], ["C", 0.1724, 0.1728, 0.6045], ["C", 0.337, 0.5027, 0.6031], ["C", 0.5051, 0.8378, 0.6033], ["C", 0.5037, 0.3364, 0.603], ["C", 0.6688, 0.6689, 0.6048], ["C", 0.8377, 0.005, 0.6044], ["C", 0.6715, 0.1707, 0.6026], ["C", 0.8394, 0.5059, 0.6027], ["C", 0.0054, 0.8399, 0.604], ["C", 0.0018, 0.3368, 0.6035], ["Si", 0.1671, 0.6672, 0.5604], ["Si", 0.3332, 0.0003, 0.5601], ["Si", 0.1674, 0.1676, 0.5611], ["Si", 0.3339, 0.5001, 0.5605], ["Si", 0.501, 0.834, 0.5605], ["Si", 0.5003, 0.3339, 0.5605], ["Si", 0.6667, 0.667, 0.5612], ["Si", 0.834, 0.0008, 0.5611], ["Si", 0.6679, 0.1673, 0.5602], ["Si", 0.8346, 0.5012, 0.5603], ["Si", 0.0009, 0.8347, 0.561], ["Si", 1.0, 0.3336, 0.5608], ["C", 0.1667, 0.5, 0.5464], ["C", 0.3333, 0.8333, 0.5464], ["C", 0.1667, 1.0, 0.5464], ["C", 0.3333, 0.3333, 0.5464], ["C", 0.5, 0.6667, 0.5464], ["C", 0.5, 0.1667, 0.5464], ["C", 0.6667, 0.5, 0.5464], ["C", 0.8333, 0.8333, 0.5464], ["C", 0.6667, 1.0, 0.5464], ["C", 0.8333, 0.3333, 0.5464], ["C", 0.0, 0.6667, 0.5464], ["C", 0.0, 0.1667, 0.5464], ["Si", 0.1667, 0.5, 0.5037], ["Si", 0.3333, 0.8333, 0.5037], ["Si", 0.1667, 1.0, 0.5037], ["Si", 0.3333, 0.3333, 0.5037], ["Si", 0.5, 0.6667, 0.5037], ["Si", 0.5, 0.1667, 0.5037], ["Si", 0.6667, 0.5, 0.5037], ["Si", 0.8333, 0.8333, 0.5037], ["Si", 0.6667, 1.0, 0.5037], ["Si", 0.8333, 0.3333, 0.5037], ["Si", 0.0, 0.6667, 0.5037], ["Si", 0.0, 0.1667, 0.5037], ["C", 0.1667, 0.6667, 0.4895], ["C", 0.3333, 0.0, 0.4895], ["C", 0.1667, 0.1667, 0.4895], ["C", 0.3333, 0.5, 0.4895], ["C", 0.5, 0.8333, 0.4895], ["C", 0.5, 0.3333, 0.4895], ["C", 0.6667, 0.6667, 0.4895], ["C", 0.8333, 0.0, 0.4895], ["C", 0.6667, 0.1667, 0.4895], ["C", 0.8333, 0.5, 0.4895], ["C", 0.0, 0.8333, 0.4895], ["C", 0.0, 0.3333, 0.4895], ["Si", 0.1667, 0.6667, 0.447], ["Si", 0.3333, 0.0, 0.447], ["Si", 0.1667, 0.1667, 0.447], ["Si", 0.3333, 0.5, 0.447], ["Si", 0.5, 0.8333, 0.447], ["Si", 0.5, 0.3333, 0.447], ["Si", 0.6667, 0.6667, 0.447], ["Si", 0.8333, 0.0, 0.447], ["Si", 0.6667, 0.1667, 0.447], ["Si", 0.8333, 0.5, 0.447], ["Si", 0.0, 0.8333, 0.447], ["Si", 0.0, 0.3333, 0.447], ["C", 1.0, 0.5, 0.433], ["C", 0.1667, 0.8333, 0.433], ["C", 0.0, 0.0, 0.433], ["C", 0.1667, 0.3333, 0.433], ["C", 0.3333, 0.6667, 0.433], ["C", 0.3333, 0.1667, 0.433], ["C", 0.5, 0.5, 0.433], ["C", 0.6667, 0.8333, 0.433], ["C", 0.5, 1.0, 0.433], ["C", 0.6667, 0.3333, 0.433], ["C", 0.8333, 0.6667, 0.433], ["C", 0.8333, 0.1667, 0.433], ["Si", 1.0, 0.5, 0.3903], ["Si", 0.1667, 0.8333, 0.3903], ["Si", 0.0, 0.0, 0.3903], ["Si", 0.1667, 0.3333, 0.3903], ["Si", 0.3333, 0.6667, 0.3903], ["Si", 0.3333, 0.1667, 0.3903], ["Si", 0.5, 0.5, 0.3903], ["Si", 0.6667, 0.8333, 0.3903], ["Si", 0.5, 1.0, 0.3903], ["Si", 0.6667, 0.3333, 0.3903], ["Si", 0.8333, 0.6667, 0.3903], ["Si", 0.8333, 0.1667, 0.3903], ["C", 0.1667, 0.6667, 0.3761], ["C", 0.3333, 0.0, 0.3761], ["C", 0.1667, 0.1667, 0.3761], ["C", 0.3333, 0.5, 0.3761], ["C", 0.5, 0.8333, 0.3761], ["C", 0.5, 0.3333, 0.3761], ["C", 0.6667, 0.6667, 0.3761], ["C", 0.8333, 0.0, 0.3761], ["C", 0.6667, 0.1667, 0.3761], ["C", 0.8333, 0.5, 0.3761], ["C", 0.0, 0.8333, 0.3761], ["C", 0.0, 0.3333, 0.3761], ["H", 0.1667, 0.6667, 0.352], ["H", 0.3333, 0.0, 0.352], ["H", 0.1667, 0.1667, 0.352], ["H", 0.3333, 0.5, 0.352], ["H", 0.5, 0.8333, 0.352], ["H", 0.5, 0.3333, 0.352], ["H", 0.6667, 0.6667, 0.352], ["H", 0.8333, 0.0, 0.352], ["H", 0.6667, 0.1667, 0.352], ["H", 0.8333, 0.5, 0.352], ["H", 0.0, 0.8333, 0.352], ["H", 0.0, 0.3333, 0.352], ["Si", 0.9981, 0.5064, 0.9977], ["Si", 0.1647, 0.835, 0.0012], ["Si", 0.0032, 0.0044, 0.0004], ["Si", 0.1648, 0.3398, 0.9986], ["Si", 0.3271, 0.6695, 0.0013], ["Si", 0.3363, 0.1694, 0.0012], ["Si", 0.499, 0.4979, 0.0013], ["Si", 0.6599, 0.83, 0.0009], ["Si", 0.4974, 0.0017, 0.9973], ["Si", 0.6672, 0.3391, 0.9987], ["Si", 0.8299, 0.6695, 0.0003], ["Si", 0.8336, 0.1698, 0.9981], ["C", 0.1616, 0.6673, 0.015], ["C", 0.3338, 0.0011, 0.0142], ["C", 0.1683, 0.1729, 0.0137], ["C", 0.3319, 0.5025, 0.0137], ["C", 0.4973, 0.8368, 0.0138], ["C", 0.5014, 0.3342, 0.0153], ["C", 0.6639, 0.6672, 0.015], ["C", 0.8312, 0.0006, 0.0128], ["C", 0.6655, 0.1683, 0.0118], ["C", 0.8325, 0.5033, 0.0136], ["C", 0.9981, 0.8359, 0.0143], ["C", 0.9979, 0.3374, 0.0127], ["Si", 0.1652, 0.6662, 0.057], ["Si", 0.3341, 0.0001, 0.0567], ["Si", 0.167, 0.1681, 0.0565], ["Si", 0.3327, 0.5, 0.0566], ["Si", 0.4995, 0.8346, 0.0566], ["Si", 0.5006, 0.3335, 0.0571], ["Si", 0.6663, 0.6667, 0.0571], ["Si", 0.833, 0.0003, 0.0562], ["Si", 0.6662, 0.1668, 0.0557], ["Si", 0.8334, 0.5003, 0.0563], ["Si", 0.9996, 0.8336, 0.0568], ["Si", 0.9995, 0.3343, 0.0559], ["C", 0.1667, 0.5, 0.0708], ["C", 0.3333, 0.8333, 0.0708], ["C", 0.1667, 1.0, 0.0708], ["C", 0.3333, 0.3333, 0.0708], ["C", 0.5, 0.6667, 0.0708], ["C", 0.5, 0.1667, 0.0708], ["C", 0.6667, 0.5, 0.0708], ["C", 0.8333, 0.8333, 0.0708], ["C", 0.6667, 1.0, 0.0708], ["C", 0.8333, 0.3333, 0.0708], ["C", 0.0, 0.6667, 0.0708], ["C", 0.0, 0.1667, 0.0708], ["Si", 0.1667, 0.5, 0.1134], ["Si", 0.3333, 0.8333, 0.1134], ["Si", 0.1667, 1.0, 0.1134], ["Si", 0.3333, 0.3333, 0.1134], ["Si", 0.5, 0.6667, 0.1134], ["Si", 0.5, 0.1667, 0.1134], ["Si", 0.6667, 0.5, 0.1134], ["Si", 0.8333, 0.8333, 0.1134], ["Si", 0.6667, 1.0, 0.1134], ["Si", 0.8333, 0.3333, 0.1134], ["Si", 0.0, 0.6667, 0.1134], ["Si", 0.0, 0.1667, 0.1134], ["C", 0.1667, 0.6667, 0.1276], ["C", 0.3333, 0.0, 0.1276], ["C", 0.1667, 0.1667, 0.1276], ["C", 0.3333, 0.5, 0.1276], ["C", 0.5, 0.8333, 0.1276], ["C", 0.5, 0.3333, 0.1276], ["C", 0.6667, 0.6667, 0.1276], ["C", 0.8333, 0.0, 0.1276], ["C", 0.6667, 0.1667, 0.1276], ["C", 0.8333, 0.5, 0.1276], ["C", 0.0, 0.8333, 0.1276], ["C", 0.0, 0.3333, 0.1276], ["Si", 0.1667, 0.6667, 0.1701], ["Si", 0.3333, 0.0, 0.1701], ["Si", 0.1667, 0.1667, 0.1701], ["Si", 0.3333, 0.5, 0.1701], ["Si", 0.5, 0.8333, 0.1701], ["Si", 0.5, 0.3333, 0.1701], ["Si", 0.6667, 0.6667, 0.1701], ["Si", 0.8333, 0.0, 0.1701], ["Si", 0.6667, 0.1667, 0.1701], ["Si", 0.8333, 0.5, 0.1701], ["Si", 0.0, 0.8333, 0.1701], ["Si", 0.0, 0.3333, 0.1701], ["C", 1.0, 0.5, 0.1842], ["C", 0.1667, 0.8333, 0.1842], ["C", 0.0, 0.0, 0.1842], ["C", 0.1667, 0.3333, 0.1842], ["C", 0.3333, 0.6667, 0.1842], ["C", 0.3333, 0.1667, 0.1842], ["C", 0.5, 0.5, 0.1842], ["C", 0.6667, 0.8333, 0.1842], ["C", 0.5, 1.0, 0.1842], ["C", 0.6667, 0.3333, 0.1842], ["C", 0.8333, 0.6667, 0.1842], ["C", 0.8333, 0.1667, 0.1842], ["Si", 1.0, 0.5, 0.2268], ["Si", 0.1667, 0.8333, 0.2268], ["Si", 0.0, 0.0, 0.2268], ["Si", 0.1667, 0.3333, 0.2268], ["Si", 0.3333, 0.6667, 0.2268], ["Si", 0.3333, 0.1667, 0.2268], ["Si", 0.5, 0.5, 0.2268], ["Si", 0.6667, 0.8333, 0.2268], ["Si", 0.5, 1.0, 0.2268], ["Si", 0.6667, 0.3333, 0.2268], ["Si", 0.8333, 0.6667, 0.2268], ["Si", 0.8333, 0.1667, 0.2268], ["C", 0.1667, 0.6667, 0.241], ["C", 0.3333, 0.0, 0.241], ["C", 0.1667, 0.1667, 0.241], ["C", 0.3333, 0.5, 0.241], ["C", 0.5, 0.8333, 0.241], ["C", 0.5, 0.3333, 0.241], ["C", 0.6667, 0.6667, 0.241], ["C", 0.8333, 0.0, 0.241], ["C", 0.6667, 0.1667, 0.241], ["C", 0.8333, 0.5, 0.241], ["C", 0.0, 0.8333, 0.241], ["C", 0.0, 0.3333, 0.241], ["H", 0.1667, 0.6667, 0.2651], ["H", 0.3333, 0.0, 0.2651], ["H", 0.1667, 0.1667, 0.2651], ["H", 0.3333, 0.5, 0.2651], ["H", 0.5, 0.8333, 0.2651], ["H", 0.5, 0.3333, 0.2651], ["H", 0.6667, 0.6667, 0.2651], ["H", 0.8333, 0.0, 0.2651], ["H", 0.6667, 0.1667, 0.2651], ["H", 0.8333, 0.5, 0.2651], ["H", 0.0, 0.8333, 0.2651], ["H", 0.0, 0.3333, 0.2651], ["Y", 0.1967, 0.3265, 0.872], ["Mg", 0.1301, 0.0159, 0.7517], ["O", 0.6834, 0.3426, 0.6523], ["O", 0.997, 0.5124, 0.9606], ["O", 0.6453, 0.817, 0.9635], ["O", 0.5137, 0.8979, 0.7787], ["O", 0.557, 0.2109, 0.8977], ["O", 0.3403, 0.6702, 0.6531], ["Y", 0.4979, 0.8544, 0.6799], ["Y", 0.7517, 0.7062, 0.8751], ["O", 0.1189, 0.5963, 0.7601], ["Mg", 0.6658, 0.0539, 0.7518], ["O", 0.9663, 0.3069, 0.7831], ["Y", 0.8642, 0.0434, 0.694], ["O", 0.2778, 0.5373, 0.8456], ["O", 0.2898, 0.4403, 0.7179], ["Mg", 0.7883, 0.2449, 0.8087], ["O", 0.1363, 0.1579, 0.7825], ["O", 0.5802, 0.5825, 0.906], ["Y", 0.9331, 0.6799, 0.8136], ["O", 0.1588, 0.3412, 0.9608], ["Y", 0.8236, 0.9722, 0.937], ["Mg", 0.8556, 0.3605, 0.6768], ["Y", 0.7963, 0.3855, 0.8722], ["O", 0.0159, 0.0166, 0.9635], ["O", 0.818, 0.8182, 0.7035], ["O", 0.4865, 0.0018, 0.959], ["Mg", 0.9864, 0.3477, 0.9389], ["O", 0.1788, 0.8365, 0.6544], ["O", 0.5765, 0.6152, 0.7295], ["Mg", 0.4518, 0.2164, 0.8596], ["O", 0.8219, 0.6693, 0.9635], ["O", 0.6235, 0.0533, 0.7091], ["O", 0.1628, 0.8305, 0.9648], ["O", 0.9801, 0.3536, 0.7122], ["O", 0.7083, 0.556, 0.8356], ["O", 0.6777, 0.2367, 0.7699], ["O", 0.0122, 0.0213, 0.6563], ["Y", 0.8771, 0.4383, 0.747], ["Y", 0.1064, 0.3045, 0.7474], ["Mg", 0.0723, 0.9931, 0.8257], ["O", 0.3107, 0.0045, 0.7624], ["O", 0.2037, 0.8744, 0.903], ["Y", 0.7951, 0.7688, 0.7531], ["O", 0.4195, 0.8975, 0.8521], ["Mg", 0.4432, 0.4227, 0.7443], ["O", 0.0505, 0.8248, 0.7313], ["O", 0.3192, 0.6768, 0.9649], ["O", 0.5897, 0.746, 0.848], ["O", 0.8242, 0.5549, 0.9019], ["Mg", 0.2034, 0.8428, 0.8592], ["Y", 0.3766, 0.9516, 0.806], ["O", 0.836, 0.1788, 0.6562], ["Y", 0.4652, 0.6377, 0.9375], ["Mg", 0.3076, 0.2325, 0.8068], ["O", 0.9118, 0.8646, 0.9092], ["Mg", 0.2072, 0.7935, 0.7425], ["O", 0.4923, 0.485, 0.6559], ["Y", 0.0239, 0.8495, 0.6829], ["O", 0.3298, 0.7445, 0.7154], ["O", 0.7367, 0.0042, 0.8948], ["Mg", 0.9253, 0.0827, 0.7897], ["O", 0.3549, 0.1678, 0.6545], ["O", 0.0941, 0.1232, 0.716], ["Mg", 0.669, 0.5095, 0.9376], ["O", 0.7496, 0.4241, 0.707], ["Y", 0.5426, 0.1914, 0.6849], ["O", 0.4994, 0.0151, 0.6523], ["Y", 0.4895, 0.549, 0.8198], ["O", 0.2819, 0.0606, 0.8336], ["O", 0.0053, 0.8284, 0.8542], ["O", 0.8431, 0.1699, 0.9607], ["Y", 0.9947, 0.7272, 0.9306], ["O", 0.8493, 0.6748, 0.6545], ["Mg", 0.4835, 0.1971, 0.7552], ["O", 0.4364, 0.267, 0.7179], ["O", 0.478, 0.3445, 0.7823], ["O", 0.6616, 0.3458, 0.9618], ["O", 0.0478, 0.121, 0.853], ["O", 0.0136, 0.5103, 0.6543], ["Y", 0.5371, 0.996, 0.8927], ["O", 0.6734, 0.8486, 0.656], ["Mg", 0.6362, 0.8737, 0.8123], ["Y", 0.6731, 0.5775, 0.6874], ["O", 0.7881, 0.0696, 0.8221], ["O", 0.4104, 0.77, 0.9075], ["O", 0.8043, 0.5661, 0.7737], ["O", 0.1737, 0.749, 0.8172], ["O", 0.8302, 0.0191, 0.7496], ["Mg", 0.0944, 0.993, 0.8882], ["O", 0.1719, 0.3557, 0.6549], ["O", 0.9432, 0.8829, 0.7928], ["O", 0.2137, 0.1898, 0.9045], ["O", 0.5049, 0.4932, 0.9648], ["O", 0.3778, 0.3415, 0.8447], ["Mg", 0.6617, 0.4017, 0.803], ["O", 0.344, 0.172, 0.9645], ["O", 0.6263, 0.2457, 0.8349], ["O", 0.9137, 0.4562, 0.8278], ["O", 0.6127, 0.7172, 0.7855], ["Mg", 0.409, 0.7152, 0.8653], ["Y", 0.2682, 0.266, 0.6844], ["Mg", 0.503, 0.1851, 0.9417], ["O", 0.9597, 0.3146, 0.8902], ["Mg", 0.3103, 0.8267, 0.9397], ["O", 0.3102, 0.4871, 0.7812], ["Y", 0.1833, 0.5325, 0.687], ["Mg", 0.8706, 0.1158, 0.8638], ["Y", 0.1338, 0.5207, 0.8064], ["Y", 0.4298, 0.6798, 0.753], ["Mg", 0.1911, 0.1854, 0.9465]]}, "structure_after_r2scan": {"lattice_angstrom": [[9.228, 5.328, 0.0], [-9.228, 5.328, 0.0], [0.0, 0.0, 44.406]], "sites_fractional": [["Si", 0.0042, 0.5032, 0.6175], ["Si", 0.1703, 0.8347, 0.6183], ["Si", 0.0023, 0.0035, 0.6179], ["Si", 0.1676, 0.3359, 0.6173], ["Si", 0.3331, 0.6648, 0.6159], ["Si", 0.3401, 0.1662, 0.6168], ["Si", 0.4988, 0.4978, 0.6184], ["Si", 0.6694, 0.8367, 0.6184], ["Si", 0.5, 0.002, 0.6154], ["Si", 0.6697, 0.3358, 0.6157], ["Si", 0.8363, 0.6677, 0.6175], ["Si", 0.8335, 0.168, 0.6183], ["C", 0.1683, 0.6683, 0.6029], ["C", 0.3336, 0.9995, 0.6022], ["C", 0.1708, 0.1688, 0.6043], ["C", 0.3347, 0.4995, 0.6029], ["C", 0.5016, 0.8339, 0.6033], ["C", 0.5024, 0.3349, 0.6027], ["C", 0.6672, 0.6674, 0.6046], ["C", 0.8354, 0.0023, 0.6039], ["C", 0.6685, 0.1678, 0.6026], ["C", 0.8372, 0.5025, 0.603], ["C", 0.0023, 0.8359, 0.604], ["C", 0.0005, 0.334, 0.6035], ["Si", 0.1665, 0.6669, 0.5605], ["Si", 0.3328, 0.9996, 0.5602], ["Si", 0.1674, 0.1669, 0.5609], ["Si", 0.3336, 0.4995, 0.5605], ["Si", 0.5003, 0.8332, 0.5605], ["Si", 0.5002, 0.3337, 0.5604], ["Si", 0.6665, 0.6667, 0.5612], ["Si", 0.8336, 0.0003, 0.5609], ["Si", 0.6672, 0.1668, 0.5603], ["Si", 0.8343, 0.5006, 0.5605], ["Si", 0.0004, 0.8338, 0.561], ["Si", 0.9998, 0.3333, 0.5608], ["C", 0.1667, 0.5, 0.5464], ["C", 0.3333, 0.8333, 0.5464], ["C", 0.1667, 1.0, 0.5464], ["C", 0.3333, 0.3333, 0.5464], ["C", 0.5, 0.6667, 0.5464], ["C", 0.5, 0.1667, 0.5464], ["C", 0.6667, 0.5, 0.5464], ["C", 0.8333, 0.8333, 0.5464], ["C", 0.6667, 1.0, 0.5464], ["C", 0.8333, 0.3333, 0.5464], ["C", 0.0, 0.6667, 0.5464], ["C", 0.0, 0.1667, 0.5464], ["Si", 0.1667, 0.5, 0.5037], ["Si", 0.3333, 0.8333, 0.5037], ["Si", 0.1667, 1.0, 0.5037], ["Si", 0.3333, 0.3333, 0.5037], ["Si", 0.5, 0.6667, 0.5037], ["Si", 0.5, 0.1667, 0.5037], ["Si", 0.6667, 0.5, 0.5037], ["Si", 0.8333, 0.8333, 0.5037], ["Si", 0.6667, 1.0, 0.5037], ["Si", 0.8333, 0.3333, 0.5037], ["Si", 0.0, 0.6667, 0.5037], ["Si", 0.0, 0.1667, 0.5037], ["C", 0.1667, 0.6667, 0.4895], ["C", 0.3333, 0.0, 0.4895], ["C", 0.1667, 0.1667, 0.4895], ["C", 0.3333, 0.5, 0.4895], ["C", 0.5, 0.8333, 0.4895], ["C", 0.5, 0.3333, 0.4895], ["C", 0.6667, 0.6667, 0.4895], ["C", 0.8333, 0.0, 0.4895], ["C", 0.6667, 0.1667, 0.4895], ["C", 0.8333, 0.5, 0.4895], ["C", 0.0, 0.8333, 0.4895], ["C", 0.0, 0.3333, 0.4895], ["Si", 0.1667, 0.6667, 0.447], ["Si", 0.3333, 0.0, 0.447], ["Si", 0.1667, 0.1667, 0.447], ["Si", 0.3333, 0.5, 0.447], ["Si", 0.5, 0.8333, 0.447], ["Si", 0.5, 0.3333, 0.447], ["Si", 0.6667, 0.6667, 0.447], ["Si", 0.8333, 0.0, 0.447], ["Si", 0.6667, 0.1667, 0.447], ["Si", 0.8333, 0.5, 0.447], ["Si", 0.0, 0.8333, 0.447], ["Si", 0.0, 0.3333, 0.447], ["C", 1.0, 0.5, 0.433], ["C", 0.1667, 0.8333, 0.433], ["C", 0.0, 0.0, 0.433], ["C", 0.1667, 0.3333, 0.433], ["C", 0.3333, 0.6667, 0.433], ["C", 0.3333, 0.1667, 0.433], ["C", 0.5, 0.5, 0.433], ["C", 0.6667, 0.8333, 0.433], ["C", 0.5, 1.0, 0.433], ["C", 0.6667, 0.3333, 0.433], ["C", 0.8333, 0.6667, 0.433], ["C", 0.8333, 0.1667, 0.433], ["Si", 1.0, 0.5, 0.3903], ["Si", 0.1667, 0.8333, 0.3903], ["Si", 0.0, 0.0, 0.3903], ["Si", 0.1667, 0.3333, 0.3903], ["Si", 0.3333, 0.6667, 0.3903], ["Si", 0.3333, 0.1667, 0.3903], ["Si", 0.5, 0.5, 0.3903], ["Si", 0.6667, 0.8333, 0.3903], ["Si", 0.5, 1.0, 0.3903], ["Si", 0.6667, 0.3333, 0.3903], ["Si", 0.8333, 0.6667, 0.3903], ["Si", 0.8333, 0.1667, 0.3903], ["C", 0.1667, 0.6667, 0.3761], ["C", 0.3333, 0.0, 0.3761], ["C", 0.1667, 0.1667, 0.3761], ["C", 0.3333, 0.5, 0.3761], ["C", 0.5, 0.8333, 0.3761], ["C", 0.5, 0.3333, 0.3761], ["C", 0.6667, 0.6667, 0.3761], ["C", 0.8333, 0.0, 0.3761], ["C", 0.6667, 0.1667, 0.3761], ["C", 0.8333, 0.5, 0.3761], ["C", 0.0, 0.8333, 0.3761], ["C", 0.0, 0.3333, 0.3761], ["H", 0.1667, 0.6667, 0.352], ["H", 0.3333, 0.0, 0.352], ["H", 0.1667, 0.1667, 0.352], ["H", 0.3333, 0.5, 0.352], ["H", 0.5, 0.8333, 0.352], ["H", 0.5, 0.3333, 0.352], ["H", 0.6667, 0.6667, 0.352], ["H", 0.8333, 0.0, 0.352], ["H", 0.6667, 0.1667, 0.352], ["H", 0.8333, 0.5, 0.352], ["H", 0.0, 0.8333, 0.352], ["H", 0.0, 0.3333, 0.352], ["Si", 0.9971, 0.5006, 0.9984], ["Si", 0.1635, 0.8314, 0.0008], ["Si", 0.0024, 0.9998, 0.0007], ["Si", 0.1643, 0.335, 0.9985], ["Si", 0.3263, 0.6654, 0.0008], ["Si", 0.3362, 0.166, 0.0004], ["Si", 0.4977, 0.495, 0.0014], ["Si", 0.6618, 0.8286, 0.001], ["Si", 0.4961, 0.9967, 0.9981], ["Si", 0.6658, 0.3339, 0.9989], ["Si", 0.8277, 0.6638, 0.0007], ["Si", 0.8319, 0.1643, 0.998], ["C", 0.1615, 0.6642, 0.0147], ["C", 0.3322, 0.998, 0.014], ["C", 0.1685, 0.1693, 0.0135], ["C", 0.3305, 0.499, 0.0137], ["C", 0.4969, 0.8324, 0.0138], ["C", 0.5002, 0.3311, 0.015], ["C", 0.6631, 0.6644, 0.0151], ["C", 0.8317, 0.998, 0.0132], ["C", 0.6649, 0.1645, 0.012], ["C", 0.8316, 0.4986, 0.0138], ["C", 0.9969, 0.8314, 0.0143], ["C", 0.9972, 0.3327, 0.0127], ["Si", 0.1652, 0.6657, 0.0568], ["Si", 0.3335, 0.9996, 0.0565], ["Si", 0.1674, 0.1677, 0.0564], ["Si", 0.3323, 0.4994, 0.0565], ["Si", 0.4993, 0.8335, 0.0565], ["Si", 0.5003, 0.3327, 0.0569], ["Si", 0.6661, 0.6663, 0.0571], ["Si", 0.8329, 0.9997, 0.0563], ["Si", 0.6662, 0.1661, 0.0557], ["Si", 0.8331, 0.4994, 0.0564], ["Si", 0.9993, 0.8327, 0.0567], ["Si", 0.9994, 0.3334, 0.0559], ["C", 0.1667, 0.5, 0.0708], ["C", 0.3333, 0.8333, 0.0708], ["C", 0.1667, 1.0, 0.0708], ["C", 0.3333, 0.3333, 0.0708], ["C", 0.5, 0.6667, 0.0708], ["C", 0.5, 0.1667, 0.0708], ["C", 0.6667, 0.5, 0.0708], ["C", 0.8333, 0.8333, 0.0708], ["C", 0.6667, 1.0, 0.0708], ["C", 0.8333, 0.3333, 0.0708], ["C", 0.0, 0.6667, 0.0708], ["C", 0.0, 0.1667, 0.0708], ["Si", 0.1667, 0.5, 0.1134], ["Si", 0.3333, 0.8333, 0.1134], ["Si", 0.1667, 1.0, 0.1134], ["Si", 0.3333, 0.3333, 0.1134], ["Si", 0.5, 0.6667, 0.1134], ["Si", 0.5, 0.1667, 0.1134], ["Si", 0.6667, 0.5, 0.1134], ["Si", 0.8333, 0.8333, 0.1134], ["Si", 0.6667, 1.0, 0.1134], ["Si", 0.8333, 0.3333, 0.1134], ["Si", 0.0, 0.6667, 0.1134], ["Si", 0.0, 0.1667, 0.1134], ["C", 0.1667, 0.6667, 0.1276], ["C", 0.3333, 0.0, 0.1276], ["C", 0.1667, 0.1667, 0.1276], ["C", 0.3333, 0.5, 0.1276], ["C", 0.5, 0.8333, 0.1276], ["C", 0.5, 0.3333, 0.1276], ["C", 0.6667, 0.6667, 0.1276], ["C", 0.8333, 0.0, 0.1276], ["C", 0.6667, 0.1667, 0.1276], ["C", 0.8333, 0.5, 0.1276], ["C", 0.0, 0.8333, 0.1276], ["C", 0.0, 0.3333, 0.1276], ["Si", 0.1667, 0.6667, 0.1701], ["Si", 0.3333, 0.0, 0.1701], ["Si", 0.1667, 0.1667, 0.1701], ["Si", 0.3333, 0.5, 0.1701], ["Si", 0.5, 0.8333, 0.1701], ["Si", 0.5, 0.3333, 0.1701], ["Si", 0.6667, 0.6667, 0.1701], ["Si", 0.8333, 0.0, 0.1701], ["Si", 0.6667, 0.1667, 0.1701], ["Si", 0.8333, 0.5, 0.1701], ["Si", 0.0, 0.8333, 0.1701], ["Si", 0.0, 0.3333, 0.1701], ["C", 1.0, 0.5, 0.1842], ["C", 0.1667, 0.8333, 0.1842], ["C", 0.0, 0.0, 0.1842], ["C", 0.1667, 0.3333, 0.1842], ["C", 0.3333, 0.6667, 0.1842], ["C", 0.3333, 0.1667, 0.1842], ["C", 0.5, 0.5, 0.1842], ["C", 0.6667, 0.8333, 0.1842], ["C", 0.5, 1.0, 0.1842], ["C", 0.6667, 0.3333, 0.1842], ["C", 0.8333, 0.6667, 0.1842], ["C", 0.8333, 0.1667, 0.1842], ["Si", 1.0, 0.5, 0.2268], ["Si", 0.1667, 0.8333, 0.2268], ["Si", 0.0, 0.0, 0.2268], ["Si", 0.1667, 0.3333, 0.2268], ["Si", 0.3333, 0.6667, 0.2268], ["Si", 0.3333, 0.1667, 0.2268], ["Si", 0.5, 0.5, 0.2268], ["Si", 0.6667, 0.8333, 0.2268], ["Si", 0.5, 1.0, 0.2268], ["Si", 0.6667, 0.3333, 0.2268], ["Si", 0.8333, 0.6667, 0.2268], ["Si", 0.8333, 0.1667, 0.2268], ["C", 0.1667, 0.6667, 0.241], ["C", 0.3333, 0.0, 0.241], ["C", 0.1667, 0.1667, 0.241], ["C", 0.3333, 0.5, 0.241], ["C", 0.5, 0.8333, 0.241], ["C", 0.5, 0.3333, 0.241], ["C", 0.6667, 0.6667, 0.241], ["C", 0.8333, 0.0, 0.241], ["C", 0.6667, 0.1667, 0.241], ["C", 0.8333, 0.5, 0.241], ["C", 0.0, 0.8333, 0.241], ["C", 0.0, 0.3333, 0.241], ["H", 0.1667, 0.6667, 0.2651], ["H", 0.3333, 0.0, 0.2651], ["H", 0.1667, 0.1667, 0.2651], ["H", 0.3333, 0.5, 0.2651], ["H", 0.5, 0.8333, 0.2651], ["H", 0.5, 0.3333, 0.2651], ["H", 0.6667, 0.6667, 0.2651], ["H", 0.8333, 0.0, 0.2651], ["H", 0.6667, 0.1667, 0.2651], ["H", 0.8333, 0.5, 0.2651], ["H", 0.0, 0.8333, 0.2651], ["H", 0.0, 0.3333, 0.2651], ["Y", 0.1927, 0.3092, 0.8709], ["Mg", 0.1137, 0.9804, 0.7531], ["O", 0.6772, 0.339, 0.6526], ["O", 0.9941, 0.502, 0.9608], ["O", 0.6543, 0.8198, 0.9634], ["O", 0.5083, 0.8766, 0.7789], ["O", 0.5448, 0.1818, 0.8972], ["O", 0.3302, 0.658, 0.6528], ["Y", 0.4833, 0.8377, 0.6797], ["Y", 0.743, 0.683, 0.8764], ["O", 0.102, 0.5763, 0.7616], ["Mg", 0.6632, 0.0344, 0.7525], ["O", 0.9591, 0.285, 0.7827], ["Y", 0.8408, 0.0189, 0.691], ["O", 0.2714, 0.5175, 0.8465], ["O", 0.2658, 0.3997, 0.7184], ["Mg", 0.7804, 0.2223, 0.8084], ["O", 0.1402, 0.1452, 0.7779], ["O", 0.5621, 0.5606, 0.9056], ["Y", 0.9252, 0.6551, 0.8134], ["O", 0.1574, 0.3331, 0.9607], ["Y", 0.8342, 0.9667, 0.9358], ["Mg", 0.8499, 0.3508, 0.6761], ["Y", 0.7909, 0.3684, 0.8712], ["O", 0.0163, 0.0099, 0.964], ["O", 0.797, 0.7962, 0.7038], ["O", 0.4847, 0.9926, 0.9604], ["Mg", 0.9859, 0.3359, 0.9397], ["O", 0.1726, 0.8368, 0.6549], ["O", 0.5629, 0.582, 0.7305], ["Mg", 0.4481, 0.1929, 0.858], ["O", 0.8153, 0.655, 0.964], ["O", 0.6204, 0.0306, 0.7092], ["O", 0.1601, 0.824, 0.9642], ["O", 0.9668, 0.3339, 0.711], ["O", 0.7037, 0.5301, 0.8366], ["O", 0.6664, 0.214, 0.7704], ["O", 0.0055, 0.0136, 0.6555], ["Y", 0.8681, 0.417, 0.7474], ["Y", 0.0693, 0.2515, 0.744], ["Mg", 0.069, 0.9695, 0.8271], ["O", 0.2975, 0.9713, 0.761], ["O", 0.1863, 0.8336, 0.9031], ["Y", 0.7889, 0.7448, 0.753], ["O", 0.4115, 0.871, 0.8504], ["Mg", 0.4178, 0.3888, 0.7452], ["O", 0.0298, 0.7898, 0.7309], ["O", 0.3176, 0.6691, 0.9641], ["O", 0.5856, 0.7259, 0.8482], ["O", 0.8083, 0.5273, 0.9025], ["Mg", 0.1964, 0.8142, 0.8592], ["Y", 0.3613, 0.9223, 0.8048], ["O", 0.8295, 0.1714, 0.6555], ["Y", 0.4752, 0.6447, 0.9382], ["Mg", 0.2887, 0.2163, 0.808], ["O", 0.8965, 0.8253, 0.912], ["Mg", 0.1926, 0.7645, 0.7413], ["O", 0.4915, 0.4856, 0.6555], ["Y", 0.0122, 0.8404, 0.6837], ["O", 0.3207, 0.717, 0.7158], ["O", 0.7509, 0.984, 0.892], ["Mg", 0.9351, 0.0775, 0.7939], ["O", 0.3581, 0.1647, 0.6538], ["O", 0.0733, 0.0766, 0.7133], ["Mg", 0.657, 0.4952, 0.9384], ["O", 0.7384, 0.4006, 0.7076], ["Y", 0.5394, 0.1791, 0.6849], ["O", 0.4955, 0.0055, 0.6524], ["Y", 0.489, 0.5294, 0.8201], ["O", 0.277, 0.0395, 0.8329], ["O", 0.9969, 0.8109, 0.8553], ["O", 0.8407, 0.1602, 0.9606], ["Y", 0.9842, 0.6855, 0.9332], ["O", 0.8412, 0.6674, 0.6546], ["Mg", 0.4678, 0.1697, 0.7556], ["O", 0.4199, 0.2364, 0.718], ["O", 0.465, 0.3167, 0.7835], ["O", 0.6593, 0.3363, 0.9618], ["O", 0.0562, 0.1408, 0.8392], ["O", 0.0109, 0.5028, 0.6547], ["Y", 0.555, 0.986, 0.8867], ["O", 0.6693, 0.8501, 0.6556], ["Mg", 0.6286, 0.8541, 0.8125], ["Y", 0.6639, 0.5549, 0.6874], ["O", 0.7756, 0.0476, 0.8228], ["O", 0.4231, 0.7742, 0.907], ["O", 0.7914, 0.5412, 0.7742], ["O", 0.1624, 0.7225, 0.8181], ["O", 0.8372, 0.0153, 0.7513], ["Mg", 0.0826, 0.9424, 0.8937], ["O", 0.1695, 0.3426, 0.6545], ["O", 0.9544, 0.8651, 0.7916], ["O", 0.1512, 0.1428, 0.9038], ["O", 0.5009, 0.4903, 0.9649], ["O", 0.3763, 0.3223, 0.8462], ["Mg", 0.652, 0.3745, 0.8025], ["O", 0.345, 0.1682, 0.9633], ["O", 0.6223, 0.2197, 0.8359], ["O", 0.9052, 0.4326, 0.8268], ["O", 0.6154, 0.7018, 0.786], ["Mg", 0.4052, 0.6934, 0.8661], ["Y", 0.2472, 0.2326, 0.6838], ["Mg", 0.5062, 0.1697, 0.9419], ["O", 0.9545, 0.298, 0.8889], ["Mg", 0.3134, 0.8243, 0.9394], ["O", 0.3153, 0.478, 0.7832], ["Y", 0.1772, 0.5088, 0.6866], ["Mg", 0.8808, 0.1063, 0.8616], ["Y", 0.1272, 0.4949, 0.8056], ["Y", 0.4295, 0.6603, 0.7534], ["Mg", 0.1868, 0.1757, 0.9462]]}, "definitions": "The barrier for holes is the channel's valence edge less the insulator's, and that for electrons is the insulator's conduction edge less the channel's. By our own rule, the glass's valence edge passes over one filled level for every 20 anions, which in oxides usually puts it 0.2 to 0.7 eV under the highest, and with nitrogen can put it further. Its conduction edge passes over up to as many empty levels that are spread over fewer than ten atoms.", "run_times": ["r²SCAN and HSE06 on the channel's crystal (8 atoms): 8 s on 16 vCPUs (Intel Xeon).", "melt, quench and vibrations of the glass with PET-MAD, 6 runs (108 atoms): 1,428 to 1,977 s each on 4 vCPUs (AMD EPYC).", "r²SCAN relaxation of the glass in the DFT code, 6 runs (108 atoms): 84 to 479 s each on 16 vCPUs (AMD EPYC, Intel Xeon).", "levels of the glass in the DFT code, once with HSE06 and twice with dielectric-dependent PBE0, 6 runs (108 atoms): 195 to 563 s each on 16 vCPUs (AMD EPYC, Intel Xeon).", "melt and quench of the insulator on the channel with PET-MAD, 10 runs (279 atoms): 1,160 to 1,906 s each on 16 vCPUs (AMD EPYC).", "r²SCAN relaxation of the stack in the DFT code, 10 runs (375 atoms): 198 to 315 s each on 16 vCPUs (AMD EPYC, Intel Xeon)."]}